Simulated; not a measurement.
{"formula": "Ni6GaGe", "space_group": "P4/mmm", "property": "optical response and colour of a metal", "method": {"name": "r²SCAN", "program": "dft", "known_error": "In our tests on 21 metals, its reflectance near 633 nm missed the measured one by 4 percentage points in the median, but by 19 to 28 in copper, TiN and AuAl₂, and in an earlier test by 38 in VN."}, "notes": ["The spectrum is that of independent particles, without local fields or spin–orbit coupling. The free electrons' damping isn't calculated, but taken as 0.1 eV. The transitions between bands are smeared by 0.1 eV, and their lifetimes, which would smooth peaks and dips, are left out.", "A reflectance is a flat surface's at normal incidence, and the colour is that of its mirror reflection in daylight. They and ε are means over polarisations. The film is free-standing and has that mean ε, and the sunlight is AM1.5G. The sphere is far smaller than the wavelength, and a value for a range is a mean over photon energy.", "These are the figures of the magnetic order that is given, and can change much with that order. The plasma energy and colour can be far off if the moments are false.", "The lowest plasmon is taken as the first energy at which ε₁ rises through zero with an ε₂ under 2, or under 5 if that zero is sharp. The strongest peak of energy loss can lie far higher. Over 8 eV ε₁ often grazes zero, so the plasmon can be many eV wide, and another zero could have counted. Its energy hasn't been tested against measurement."], "caution": "The crystal's structure or ground state is in some doubt; see the notes after the results.", "structure": {"cell": {"a": 3.536, "c": 7.073}, "sites": [["Ni", "1a", 0, 0, 0], ["Ni", "1b", 0, 0, 0.5], ["Ni", "4i", 0, 0.5, 0.2512], ["Ga", "1c", 0.5, 0.5, 0], ["Ge", "1d", 0.5, 0.5, 0.5]], "relaxed_in": "r²SCAN", "starting_structure": "a calculated one from the Materials Project"}, "values": {"unscreened_plasma_energy_of_free_electrons_eV": 2.63, "least_unscreened_plasma_energy_over_polarisations_eV": 2.52, "polarisation_of_plasmon_and_onset": "none, as they are those of the mean ε", "lowest_plasmon_eV": 18.06, "interband_onset_eV": null, "reflectance_percent": {"450 nm": 61, "550 nm": 70, "633 nm": 69, "650 nm": 70}, "permittivity_at_633_nm": {"ε1": -14, "ε2": 27}, "interband_ε2": {"0.5 eV": 29, "0.75 eV": 74, "1 eV": 83, "1.25 eV": 71, "1.5 eV": 50, "2 eV": 27, "3 eV": 8.7, "5 eV": 7.8}, "plasmonic_quality_−ε1/ε2_at_633_nm": 0.51, "colour_CIELAB": {"L*": 87, "a*": -3, "b*": 7, "C*": 7}, "sunlight_absorbed_by_an_opaque_piece_percent": 32, "daylight_through_a_10_nm_film_percent": 18, "width_of_hyperbolic_range_eV": 0.0, "absorption_of_a_small_sphere_in_water_um2_per_um3": {"400 to 700 nm": 17, "700 to 1350 nm": 2.5}, "mean_interband_ε2_from_800_to_2500_nm": 66}, "ground_state": {"method": "r²SCAN", "program": "dft", "energy_above_hull_meV_per_atom": 0, "magnetic_order": "ferromagnetic"}, "notes_on_the_results": {"notes": ["The free electrons' plasma energy is 2.63 eV (2.7 across c and 2.5 along c). The mean ε₁ first rises through zero at 0.29 eV, but with an ε₂ of 50 that is too damped to count as a plasmon. The lowest zero that is sharp, or has little loss, is the plasmon at 18.06 eV.", "Up to 8 eV, the mean ε₂ of the transitions between bands has local peaks of 84 at 1.0 eV and 8.7 at 5.4 eV. It is already over 1 at 0.3 eV, the lowest energy that is looked at, so no onset is given. A clear window, in which it stays under 1 just above the plasmon, is looked for only where the plasmon lies under 5 eV.", "Between 0.5 and 5 eV, a small sphere of it in water absorbs with its most prominent peak at 3.72 eV, where its cross-section for each volume is 50 μm² per μm³ and ε is −1.1 + 7.1i. The sphere's plasmon needs ε₁ near −3.5 and a small ε₂.", "From 5.40 eV to 5.52 eV, ε₁ is negative for one polarisation and positive for another. But to count as hyperbolic it has to be larger in size than ε₂ in both, and no such range is 0.05 eV wide. Within that stretch it comes nearest at 5.44 eV, where ε is 0.27 + 8.8i across c and −0.26 + 8.5i along c.", "The remaining notes are on the crystal's structure and ground state.", "DFT often gives a metal weak moments that the real one lacks, so this one's may not be real."]}, "run_times": {"this_property": ["r²SCAN single point with independent-particle optics (8 atoms, 968 k-points, 484-point k-mesh for the optics, 130 bands, k·p interpolation between the k-points, spin-polarised): 2.9 min on 4 vCPUs (AMD EPYC)."]}}